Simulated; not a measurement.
{"formula": "FeSO4·H2O", "space_group": "C2/c", "property": "the elastic constants, and the bulk, shear and Young's moduli", "method": {"name": "small strains, starting from the crystal as relaxed in LDA", "program": "our DFT code", "run_in": "LDA", "as_run": ["Our DFT code strained the relaxed crystal, in LDA."], "by_quantity": ["bulk modulus: LDA, Hill's mean"], "in_general": "The cell is strained slightly along each independent direction, its atoms are relaxed, and the elastic constants are read from the stresses, in the ground state's own method and magnetic order. The moduli are Hill's means for a dense polycrystal at 0 K. They say how a perfect crystal gives at first, and nothing of when it yields or breaks. Our DFT code, VASP or ABINIT gives the forces and stresses, and our own scripts fit the constants to them. Outside our DFT code they also relax the atoms, and they correct VASP's stress for its cutoff.", "caveats": ["The ground state's runs didn't search the filling of the open d or f shell, so a state of lower energy, perhaps with a gap, may have been missed."]}, "notes": ["Our DFT code strained the relaxed crystal, in LDA."], "caution": "Some of these results are doubtful; see the notes after them.", "structure": {"cell": {"a": 6.659, "b": 7.758, "c": 7.388, "beta": 117.12}, "sites": [["Fe", "4c", 0.25, 0.25, 0], ["H", "8f", 0.0936, 0.0396, 0.7045], ["S", "4e", 0, 0.4105, 0.25], ["O", "4e", 0, 0.8859, 0.25], ["O", "8f", 0.0134, 0.3033, 0.0921], ["O", "8f", 0.2042, 0.4768, 0.8426]], "relaxed_in": "LDA", "starting_structure": "a measured one from the Crystallography Open Database"}, "values": {"bulk_modulus_in_GPa": 66, "shear_modulus_in_GPa": 28, "Young's_modulus_in_GPa": 74}, "notes_on_the_results": {"notes": ["Elastic constants in GPa (atoms relaxed under strains of about 2%, x along a and y in the plane of a and b): C₁₁ = 188, C₁₂ = 79.3, C₁₃ = 45.9, C₂₂ = 89.0, C₂₃ = 38.8, C₃₃ = 78.5, C₄₄ = 29.9, C₅₅ = 37.7, C₆₆ = 24.0, C₁₅ = −36.8, C₂₅ = −11.1, C₃₅ = −11.2, C₄₆ = 6.0.", "A polycrystal, by Hill's mean: bulk modulus 66.4 GPa, shear modulus 28.3 GPa, Young's modulus 74.4 GPa, Poisson's ratio 0.31.", "A strain moves atoms by up to 0.14 Å, so a constant may depend on the strain's size."]}, "run_times": {"this_calculation": ["Our DFT code, LDA relaxation in a fixed cell for the elastic constants, 19 runs (36 atoms, 7×7×7 k-mesh, spin-polarised): from 4.7 min (7 steps) to 26 min (13 steps) on 16 vCPUs, summing to 4.1 h.", "Our DFT code, LDA single point for the elastic constants (36 atoms, 7×7×7 k-mesh, spin-polarised): 90 s on 16 vCPUs (AMD EPYC).", "Together these used 66 vCPU-hours."]}}